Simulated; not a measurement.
{"formula": "BaHg6", "space_group": "Pnma", "property": "relaxed structure and formation energy", "method": {"name": "r²SCAN", "program": "our DFT code", "known_error": "On alloys and other crystals with few anions or none in our tests, it missed measured formation enthalpies by 0.05 eV per atom and volumes by 1.5% on average. Its competing phases and elements may have used any of our builds. Put on one zero, their energies agreed within 0.13 meV per atom in nine of ten, but about one magnetic run in fifty ended in another state."}, "notes": ["A learned potential took the relaxation's first steps, and DFT finished it. No distortion of lower symmetry was looked for, except any that an order of spins or orbitals brings, so the crystal may be unstable against one.", "The values with spin–orbit coupling rest on a further run, with no atom moved. All the others leave it out. In our tests on six compounds, our DFT code and VASP differed by 0.01 eV per atom on average in the coupling's effect on the formation energy.", "The hull is built from a list of measured and predicted phases of these elements, in the same method. Most of those were relaxed by a learned potential and then loosely by DFT, which in a few left the potential's cell as it was.", "The states at the Fermi level are averaged over about 0.1 eV.", "A label such as Hg1 counts that element's sites, in the structure's order.", "The formation energy is relative to bcc Ba and solid Hg.", "Our list of phases has no other structure of this formula, so none was compared."], "values": {"formation_energy_eV_per_atom": -0.335, "energy_above_hull_meV_per_atom": 0, "cohesive_energy_eV_per_atom": 1.02, "band_gap_eV": 0.0, "states_at_fermi_level_per_eV_per_atom": 0.45, "unenhanced_sommerfeld_coefficient_mJ_per_K2_per_mol_of_atoms": 1.07, "density_g_per_cm3": 11.46, "volume_Å3_per_atom": 27.75, "magnetic_order": "none", "formation_energy_with_spin_orbit_eV_per_atom": -0.357, "band_gap_with_spin_orbit_eV": 0.0, "states_at_fermi_level_with_spin_orbit_per_eV_per_atom": 0.48, "dimensions_of_bonding": 3, "is_polar": false, "nearest_neighbours_Å": {"Hg–Hg": 2.91, "Ba–Hg": 3.54}, "neighbours": {"Ba": "17 Hg at 3.54 to 4.09 Å", "Hg1": "7 Hg at 2.92 to 3.48 Å and 3 Ba (2 at 3.76 and 1 at 3.80 Å)", "Hg2": "5 Hg (1 at 2.92, 1 at 2.97 and 3 at 3.07 Å) and 3 Ba (2 at 3.54 and 1 at 3.81 Å) [2 more Hg at 3.63 Å]", "Hg3": "7 Hg at 2.91 to 3.32 Å and 3 Ba (1 at 3.69 and 2 at 3.76 Å)", "Hg4": "7 Hg at 2.93 to 3.34 Å and 3 Ba (2 at 3.79 and 1 at 4.09 Å) [1 more Hg at 3.93 Å]", "Hg5": "9 Hg at 2.96 to 3.63 Å and 2 Ba at 3.78 and 3.99 Å [2 more Hg at 3.90 Å]", "Hg6": "7 Hg at 2.91 to 3.52 Å and 3 Ba (1 at 3.59 and 2 at 3.64 Å)"}, "lowest_mixture_of_other_formulas": [{"formula": "BaHg5", "space_group": "C2/m", "share_of_atoms": 0.514, "formation_energy_eV_per_atom": -0.373, "structure_is_from": "Alexandria"}, {"formula": "Ba2Hg15", "space_group": "C2/m", "share_of_atoms": 0.486, "formation_energy_eV_per_atom": -0.273, "structure_is_from": "our own calculations"}], "energy_above_that_mixture_meV_per_atom": -11}, "structure": {"cell": {"a": 13.733, "b": 5.393, "c": 10.491}, "sites": [["Ba", "4c", 0.1835, 0.25, 0.1275], ["Hg", "4c", 0.1582, 0.25, 0.488], ["Hg", "4c", 0.1863, 0.25, 0.7641], ["Hg", "4c", 0.3655, 0.25, 0.386], ["Hg", "4c", 0.3981, 0.25, 0.857], ["Hg", "4c", 0.4585, 0.25, 0.1315], ["Hg", "4c", 0.4938, 0.25, 0.6073]], "relaxed_in": "r²SCAN", "before_relaxation": {"source": "a calculated one from the Materials Project", "space_group": "Pnma", "cell": {"a": 13.746, "b": 5.396, "c": 10.592}, "sites": [["Ba", "4c", 0.1829, 0.25, 0.1283], ["Hg", "4c", 0.1586, 0.25, 0.4895], ["Hg", "4c", 0.1882, 0.25, 0.7654], ["Hg", "4c", 0.3664, 0.25, 0.3869], ["Hg", "4c", 0.4006, 0.25, 0.8593], ["Hg", "4c", 0.4591, 0.25, 0.1335], ["Hg", "4c", 0.494, 0.25, 0.6087]]}}, "notes_on_the_results": {"notes": ["No lower state came from starting with parallel spins."]}, "run_times": {"relaxation_and_ground_state": ["The learned potential PET-MAD, first guess at the structure, which DFT may not use (28 atoms): 11 s on 4 vCPUs (Intel Xeon).", "Our DFT code, r²SCAN single point (28 atoms, 16 k-points, spin-polarised): 1.8 min on 4 vCPUs (Intel Xeon).", "Our DFT code, r²SCAN single point, 4 runs (28 atoms): from 19 s (40 k-points, light settings) to 39 s (120 k-points) on 16 vCPUs (Intel Xeon), summing to 1.9 min.", "Our DFT code, r²SCAN relaxation (28 atoms, 60 k-points, 6 steps): 49 s on 16 vCPUs (Intel Xeon).", "Our DFT code, r²SCAN single point with band energies (28 atoms, 60 k-points, bands at 84 k-points): 76 s on 16 vCPUs (Intel Xeon).", "Our DFT code, r²SCAN single point with density of states (28 atoms, 32 k-points, 256-point k-mesh for the density of states): 64 s on 16 vCPUs (Intel Xeon).", "Our DFT code, r²SCAN+SOC single point with density of states (28 atoms, 32 k-points, 256-point k-mesh for the density of states): 5.5 min on 16 vCPUs (Intel Xeon).", "Together these used 3.0 vCPU-hours."]}}